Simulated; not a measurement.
{"formula": "La6PdTe5", "space_group": "C2/m", "property": "plasma frequency and Fermi velocity", "method": {"name": "r²SCAN+rVV10", "program": "The DFT code and BoltzTraP2 26.3.1", "known_error": "In our tests on 28 metals, its plasma frequencies missed the measured ones by 13% in the median and were mostly too high, most of all in the magnets Fe and FeSn, at 1.7 and 2.6 times the measured."}, "notes": ["BoltzTraP2 interpolated the bands from 2948 irreducible k-points. The sums over the Fermi surface are at 300 K, without spin–orbit coupling. The plasma frequency is Drude's, unscreened. All electrons are taken to have one mean free path λ, which isn't calculated. Correlations that make electrons heavier are left out."], "values": {"plasma_frequency_eV": 1.56, "rms_fermi_velocity_1e5_m_per_s": 2.48, "resistivity_times_mean_free_path_1e-16_ohm_m2": 54.0, "lowest_plasma_frequency_eV": 1.43, "highest_plasma_frequency_eV": 1.67, "resistivity_times_mean_free_path_along_best_axis_1e-16_ohm_m2": 48.0, "resistivity_times_mean_free_path_along_worst_axis_1e-16_ohm_m2": 66.6}, "structure": {"cell": {"a": 7.881, "b": 13.563, "c": 7.853, "beta": 109.78}, "sites": [["La", "4i", 0.236, 0, 0.7516], ["La", "8j", 0.2339, 0.1572, 0.2346], ["Pd", "2a", 0, 0, 0], ["Te", "2d", 0, 0.5, 0.5], ["Te", "4g", 0, 0.3356, 0], ["Te", "4h", 0, 0.1775, 0.5]], "relaxed_in": "r²SCAN+rVV10", "starting_structure": "a calculated one from the Alexandria database"}, "ground_state": {"method": "r²SCAN+rVV10", "program": "dft", "energy_above_hull_meV_per_atom": 20, "magnetic_order": "none"}, "notes_on_the_results": {"notes": ["The plasma frequency is 1.67 eV at 4° from the normal to the bc plane, 1.58 at 4° from c and 1.43 along b, with a root mean square of 1.56. On their own k-mesh, these sums have 0.50 states per eV and atom at the Fermi level.", "The resistivity times λ is 48.0 × 10⁻¹⁶ Ω m² at 13° from [101], 50.9 at 13° from [10−1] and 66.6 along b, with a harmonic mean of 54.0."]}, "run_times": {"this_property": ["r²SCAN+rVV10 single point with band energies, 11 runs (12 atoms, 5×5×5 k-mesh): from 25 s (bands at 64 k-points) to 1.8 min (bands at 1,106 k-points) on 16 vCPUs (AMD EPYC), summing to 10 min.", "BoltzTraP2, band interpolation and Boltzmann transport, 5 runs (12 atoms, 7 bands): from 3 s (64 irreducible k-points) to 54 s (2,948 irreducible k-points) on 4 vCPUs (AMD EPYC), summing to 70 s.", "Together these used 2.9 vCPU-hours."]}}